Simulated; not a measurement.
{"series": "HfO2 with 2 X on cation sites and 1 anion vacancy, in a cell of 32 formula units, with the dopants filling adjacent cation planes in turn, normal to the polar phase's b axis, stress-free", "what_changes": "the element X", "about": "These values are gathered from the members' own records, and the series may have further members that aren't given here. A pair of members is compared in the methods that have both. The methods disagree on it if two put it in opposite orders, each by more than any stated margin, and it's otherwise too close to tell if one is within that margin. Signs are counted likewise. A percentage is null where the mean size is within the margin. Agreement between methods doesn't show that they're right.", "quantities": [{"quantity": "the monoclinic (P2₁/c) phase's energy over the polar phase's, in meV per formula unit", "methods_and_checks": ["DFT, from structures that the learned potential PET-MAD proposed. Each semilocal functional has its own relaxations, and any other method is a single point on those of r²SCAN+rVV10. The nearest checks against measurements follow, for r²SCAN+rVV10. The tetragonal phase's energy over the monoclinic's at 0 K, against the heats of that change in hot HfO2 and ZrO2: 28% too high on 2 values (mark 30%); the change is 98% off. This missed our marks. Whether the dopants with which one lab found a high remanent polarisation (Y, La, Sr, Ba, Nd, Sm and Er) favour polar over monoclinic HfO2, at 6.25%, more than those with a low one (Al, Ga, In, Mg, Co and Ni): 42 of 42 pairs go the right way. This met our marks. The order within either group wasn't tested. Which way HfO2's phases move with more Y, Sr, Ba, Mg or Ce, against experiment: 5 of 6 go the right way. This met our marks. The wrong one is Mg's."], "members": [{"member": "Al", "r²SCAN+rVV10": -43.6, "r²SCAN": -58.7, "PBEsol": -57.7, "LDA": -48.1, "HSE06": -66.6}, {"member": "Y", "r²SCAN+rVV10": -36.4, "r²SCAN": -53.3, "PBEsol": -52.8, "LDA": -41.4, "HSE06": -62.6}, {"member": "La", "r²SCAN+rVV10": -22.4, "r²SCAN": -37.3, "PBEsol": -37.4, "LDA": -26.4, "HSE06": -43.9}], "agreement": {"margin": 2.0, "all methods": {"on_each_member's_sign": {"agree": 3, "disagree": 0}, "on_each_pair's_order": {"agree": 3, "disagree": 0}}, "r²SCAN against r²SCAN+rVV10": {"on_each_member's_sign": {"agree": 3, "disagree": 0}, "on_each_pair's_order": {"agree": 3, "disagree": 0}, "mean_difference": -15.6, "mean_absolute_difference_as_percent_of_the_mean_size": 45.8, "mean_absolute_difference_in_changes_between_members_as_percent_of_their_mean_size": 9.4}, "PBEsol against r²SCAN+rVV10": {"on_each_member's_sign": {"agree": 3, "disagree": 0}, "on_each_pair's_order": {"agree": 3, "disagree": 0}, "mean_difference": -15.2, "mean_absolute_difference_as_percent_of_the_mean_size": 44.4, "mean_absolute_difference_in_changes_between_members_as_percent_of_their_mean_size": 10.8}, "LDA against r²SCAN+rVV10": {"on_each_member's_sign": {"agree": 3, "disagree": 0}, "on_each_pair's_order": {"agree": 3, "disagree": 0}, "mean_difference": -4.5, "mean_absolute_difference_as_percent_of_the_mean_size": 13.2, "mean_absolute_difference_in_changes_between_members_as_percent_of_their_mean_size": 4.7}, "HSE06 against r²SCAN+rVV10": {"on_each_member's_sign": {"agree": 3, "disagree": 0}, "on_each_pair's_order": {"agree": 3, "disagree": 0}, "mean_difference": -23.6, "mean_absolute_difference_as_percent_of_the_mean_size": 69.0, "mean_absolute_difference_in_changes_between_members_as_percent_of_their_mean_size": 22.2}}}, {"quantity": "the tetragonal (P4₂/nmc) phase's energy over the polar phase's, in meV per formula unit", "methods_and_checks": ["DFT, from structures that the learned potential PET-MAD proposed. Each semilocal functional has its own relaxations, and any other method is a single point on those of r²SCAN+rVV10. The nearest checks against measurements follow, for r²SCAN+rVV10. The tetragonal phase's energy over the monoclinic's at 0 K, against the heats of that change in hot HfO2 and ZrO2: 28% too high on 2 values (mark 30%); the change is 98% off. This missed our marks. Whether the dopants with which one lab found a high remanent polarisation (Y, La, Sr, Ba, Nd, Sm and Er) favour polar over monoclinic HfO2, at 6.25%, more than those with a low one (Al, Ga, In, Mg, Co and Ni): 42 of 42 pairs go the right way. This met our marks. The order within either group wasn't tested. Which way HfO2's phases move with more Y, Sr, Ba, Mg or Ce, against experiment: 5 of 6 go the right way. This met our marks. The wrong one is Mg's."], "members": [{"member": "Al", "r²SCAN+rVV10": 15.8, "r²SCAN": 18.4, "PBEsol": 17.8, "LDA": 9.5, "HSE06": 15.4}, {"member": "Y", "note": "Its own record lists a doubt. The cell that is listed as tetragonal is so only on average. It has distorted with the cell's own period, and only 69% of the Hf and Zr that could have eight bonds keep them. An undistorted tetragonal phase would lie higher.", "r²SCAN+rVV10": 45.0, "r²SCAN": 46.9, "PBEsol": 40.2, "LDA": 32.0, "HSE06": 41.8}, {"member": "La", "note": "Its own record lists a doubt. The cell that is listed as tetragonal is so only on average. It has distorted with the cell's own period, and only 27% of the Hf and Zr that could have eight bonds keep them. An undistorted tetragonal phase would lie higher.", "r²SCAN+rVV10": 30.1, "r²SCAN": 31.1, "PBEsol": 25.7, "LDA": 19.4, "HSE06": 27.0}], "agreement": {"margin": 2.0, "all methods": {"on_each_member's_sign": {"agree": 3, "disagree": 0}, "on_each_pair's_order": {"agree": 3, "disagree": 0}}, "r²SCAN against r²SCAN+rVV10": {"on_each_member's_sign": {"agree": 3, "disagree": 0}, "on_each_pair's_order": {"agree": 3, "disagree": 0}, "mean_difference": 1.83, "mean_absolute_difference_as_percent_of_the_mean_size": 6.1, "mean_absolute_difference_in_changes_between_members_as_percent_of_their_mean_size": 5.5}, "PBEsol against r²SCAN+rVV10": {"on_each_member's_sign": {"agree": 3, "disagree": 0}, "on_each_pair's_order": {"agree": 3, "disagree": 0}, "mean_difference": -2.4, "mean_absolute_difference_as_percent_of_the_mean_size": 12.3, "mean_absolute_difference_in_changes_between_members_as_percent_of_their_mean_size": 23.3}, "LDA against r²SCAN+rVV10": {"on_each_member's_sign": {"agree": 3, "disagree": 0}, "on_each_pair's_order": {"agree": 3, "disagree": 0}, "mean_difference": -10.0, "mean_absolute_difference_as_percent_of_the_mean_size": 33.0, "mean_absolute_difference_in_changes_between_members_as_percent_of_their_mean_size": 22.9}, "HSE06 against r²SCAN+rVV10": {"on_each_member's_sign": {"agree": 3, "disagree": 0}, "on_each_pair's_order": {"agree": 3, "disagree": 0}, "mean_difference": -2.23, "mean_absolute_difference_as_percent_of_the_mean_size": 7.4, "mean_absolute_difference_in_changes_between_members_as_percent_of_their_mean_size": 9.6}}}, {"quantity": "the polar phase's gap, in eV", "methods_and_checks": ["DFT, from structures that the learned potential PET-MAD proposed. Each semilocal functional has its own relaxations, and any other method is a single point on those of r²SCAN+rVV10. The gap counts a defect's level. The nearest checks against measurements follow. The HSE06 gap, against a film of Hf0.5Zr0.5O2: 6% too high on 1 value (mark 10%). This met our marks."], "members": [{"member": "Al", "r²SCAN+rVV10": 4.28, "r²SCAN": 4.39, "PBEsol": 3.86, "LDA": 3.78, "HSE06": 5.47}, {"member": "Y", "r²SCAN+rVV10": 3.89, "r²SCAN": 3.97, "PBEsol": 3.46, "LDA": 3.42, "HSE06": 5.0}, {"member": "La", "r²SCAN+rVV10": 3.97, "r²SCAN": 4.04, "PBEsol": 3.52, "LDA": 3.47, "HSE06": 5.06}], "agreement": {"margin": 0.03, "all methods": {"on_each_member's_sign": {"agree": 3, "disagree": 0}, "on_each_pair's_order": {"agree": 3, "disagree": 0}}, "r²SCAN against r²SCAN+rVV10": {"on_each_member's_sign": {"agree": 3, "disagree": 0}, "on_each_pair's_order": {"agree": 3, "disagree": 0}, "mean_difference": 0.0867, "mean_absolute_difference_as_percent_of_the_mean_size": 2.1, "mean_absolute_difference_in_changes_between_members_as_percent_of_their_mean_size": 10.3}, "PBEsol against r²SCAN+rVV10": {"on_each_member's_sign": {"agree": 3, "disagree": 0}, "on_each_pair's_order": {"agree": 3, "disagree": 0}, "mean_difference": -0.433, "mean_absolute_difference_as_percent_of_the_mean_size": 10.7, "mean_absolute_difference_in_changes_between_members_as_percent_of_their_mean_size": 7.7}, "LDA against r²SCAN+rVV10": {"on_each_member's_sign": {"agree": 3, "disagree": 0}, "on_each_pair's_order": {"agree": 3, "disagree": 0}, "mean_difference": -0.49, "mean_absolute_difference_as_percent_of_the_mean_size": 12.1, "mean_absolute_difference_in_changes_between_members_as_percent_of_their_mean_size": 7.7}, "HSE06 against r²SCAN+rVV10": {"on_each_member's_sign": {"agree": 3, "disagree": 0}, "on_each_pair's_order": {"agree": 3, "disagree": 0}, "mean_difference": 1.13, "mean_absolute_difference_as_percent_of_the_mean_size": 27.9, "mean_absolute_difference_in_changes_between_members_as_percent_of_their_mean_size": 25.6}}}, {"quantity": "the barrier to uniform reversal by the tetragonal structure, in meV per formula unit", "methods_and_checks": ["DFT, from structures that the learned potential PET-MAD proposed. Each semilocal functional has its own relaxations, and any other method is a single point on those of r²SCAN+rVV10. A barrier is its top over the starting state, so it leaves out the larger climb from any lower structure on the way. Barriers have no measured values. The nearest checks against measurements follow, for r²SCAN+rVV10. The steepest slope of a uniform reversal's energy against its polarisation, on the route where it's least, against the coercive fields along c of (111) HfO2 films with Ce, Y or Zr: 7.7 times as large on 5 values (mark 50%). This missed our marks. Films switch by nuclei and moving walls."], "members": [{"member": "Al", "r²SCAN+rVV10": 32.3, "r²SCAN": 31.9, "PBEsol": 32.7, "LDA": 33.1, "HSE06": 29.3}, {"member": "Y", "r²SCAN+rVV10": 63.5, "r²SCAN": 63.8, "PBEsol": 58.2, "LDA": 55.2, "HSE06": 58.3}, {"member": "La", "note": "Its own record lists a doubt. In LDA the band by the tetragonal structure settled on another way than in r²SCAN+rVV10, so its top (75.1 meV per formula unit) isn't counted as this route's barrier.", "r²SCAN+rVV10": 75.1, "r²SCAN": 70.6, "PBEsol": 68.1, "HSE06": 66.0}], "agreement": {"margin": 2.0, "all methods": {"on_each_member's_sign": {"agree": 3, "disagree": 0}, "on_each_pair's_order": {"agree": 3, "disagree": 0}}, "r²SCAN against r²SCAN+rVV10": {"on_each_member's_sign": {"agree": 3, "disagree": 0}, "on_each_pair's_order": {"agree": 3, "disagree": 0}, "mean_difference": -1.53, "mean_absolute_difference_as_percent_of_the_mean_size": 3.0, "mean_absolute_difference_in_changes_between_members_as_percent_of_their_mean_size": 11.2}, "PBEsol against r²SCAN+rVV10": {"on_each_member's_sign": {"agree": 3, "disagree": 0}, "on_each_pair's_order": {"agree": 3, "disagree": 0}, "mean_difference": -3.97, "mean_absolute_difference_as_percent_of_the_mean_size": 7.4, "mean_absolute_difference_in_changes_between_members_as_percent_of_their_mean_size": 17.3}, "HSE06 against r²SCAN+rVV10": {"on_each_member's_sign": {"agree": 3, "disagree": 0}, "on_each_pair's_order": {"agree": 3, "disagree": 0}, "mean_difference": -5.77, "mean_absolute_difference_as_percent_of_the_mean_size": 10.1, "mean_absolute_difference_in_changes_between_members_as_percent_of_their_mean_size": 14.3}, "LDA against r²SCAN+rVV10": {"on_each_member's_sign": {"agree": 2, "disagree": 0}, "on_each_pair's_order": {"agree": 1, "disagree": 0}, "mean_difference": -3.75, "mean_absolute_difference_as_percent_of_the_mean_size": 9.5, "mean_absolute_difference_in_changes_between_members_as_percent_of_their_mean_size": 29.2}}}, {"quantity": "the barrier to uniform reversal across the cation planes, in meV per formula unit", "methods_and_checks": ["DFT, from structures that the learned potential PET-MAD proposed. Each semilocal functional has its own relaxations, and any other method is a single point on those of r²SCAN+rVV10. A barrier is its top over the starting state, so it leaves out the larger climb from any lower structure on the way. Barriers have no measured values. The nearest checks against measurements follow, for r²SCAN+rVV10. The steepest slope of a uniform reversal's energy against its polarisation, on the route where it's least, against the coercive fields along c of (111) HfO2 films with Ce, Y or Zr: 7.7 times as large on 5 values (mark 50%). This missed our marks. Films switch by nuclei and moving walls."], "members": [{"member": "Al", "r²SCAN+rVV10": 175.1, "r²SCAN": 187.4, "PBEsol": 174.1, "LDA": 170.6, "HSE06": 202.6}, {"member": "Y", "r²SCAN+rVV10": 166.3, "r²SCAN": 177.7, "PBEsol": 167.5, "LDA": 163.9, "HSE06": 196.2}, {"member": "La", "r²SCAN+rVV10": 163.3, "r²SCAN": 174.7, "PBEsol": 162.4, "LDA": 159.7, "HSE06": 191.0}], "agreement": {"margin": 2.0, "all methods": {"on_each_member's_sign": {"agree": 3, "disagree": 0}, "on_each_pair's_order": {"agree": 3, "disagree": 0}}, "r²SCAN against r²SCAN+rVV10": {"on_each_member's_sign": {"agree": 3, "disagree": 0}, "on_each_pair's_order": {"agree": 3, "disagree": 0}, "mean_difference": 11.7, "mean_absolute_difference_as_percent_of_the_mean_size": 7.0, "mean_absolute_difference_in_changes_between_members_as_percent_of_their_mean_size": 7.6}, "PBEsol against r²SCAN+rVV10": {"on_each_member's_sign": {"agree": 3, "disagree": 0}, "on_each_pair's_order": {"agree": 3, "disagree": 0}, "mean_difference": -0.233, "mean_absolute_difference_as_percent_of_the_mean_size": 0.6, "mean_absolute_difference_in_changes_between_members_as_percent_of_their_mean_size": 18.6}, "LDA against r²SCAN+rVV10": {"on_each_member's_sign": {"agree": 3, "disagree": 0}, "on_each_pair's_order": {"agree": 3, "disagree": 0}, "mean_difference": -3.5, "mean_absolute_difference_as_percent_of_the_mean_size": 2.1, "mean_absolute_difference_in_changes_between_members_as_percent_of_their_mean_size": 17.8}, "HSE06 against r²SCAN+rVV10": {"on_each_member's_sign": {"agree": 3, "disagree": 0}, "on_each_pair's_order": {"agree": 3, "disagree": 0}, "mean_difference": 28.4, "mean_absolute_difference_as_percent_of_the_mean_size": 16.9, "mean_absolute_difference_in_changes_between_members_as_percent_of_their_mean_size": 20.3}}}, {"quantity": "the barrier on the lowest free path found, in meV per formula unit", "methods_and_checks": ["DFT, from structures that the learned potential PET-MAD proposed. Each semilocal functional has its own relaxations, and any other method is a single point on those of r²SCAN+rVV10. A barrier is its top over the starting state, so it leaves out the larger climb from any lower structure on the way. On a free path the rows of atoms needn't reverse in step, so its barrier depends on the cell's size. The main method is r²SCAN+rVV10. The other methods have only the saddle that is highest in the main one. Barriers have no measured values. The nearest checks against measurements follow, for r²SCAN+rVV10. The steepest slope of a uniform reversal's energy against its polarisation, on the route where it's least, against the coercive fields along c of (111) HfO2 films with Ce, Y or Zr: 7.7 times as large on 5 values (mark 50%). This missed our marks. Films switch by nuclei and moving walls."], "members": [{"member": "Al", "r²SCAN+rVV10": 22.0, "r²SCAN": 21.9, "PBEsol": 22.7, "LDA": 20.2, "HSE06": 18.3}, {"member": "Y", "r²SCAN+rVV10": 52.7, "r²SCAN": 54.1, "PBEsol": 48.0, "LDA": 43.2, "HSE06": 48.1}, {"member": "La", "r²SCAN+rVV10": 53.2, "r²SCAN": 49.6, "PBEsol": 47.2, "LDA": 47.3, "HSE06": 44.8}], "agreement": {"margin": 2.0, "all methods": {"on_each_member's_sign": {"agree": 3, "disagree": 0}, "on_each_pair's_order": {"agree": 2, "disagree": 1}}, "r²SCAN against r²SCAN+rVV10": {"on_each_member's_sign": {"agree": 3, "disagree": 0}, "on_each_pair's_order": {"agree": 2, "disagree": 0, "too_close_to_tell": 1}, "mean_difference": -0.767, "mean_absolute_difference_as_percent_of_the_mean_size": 4.0, "mean_absolute_difference_in_changes_between_members_as_percent_of_their_mean_size": 16.0}, "PBEsol against r²SCAN+rVV10": {"on_each_member's_sign": {"agree": 3, "disagree": 0}, "on_each_pair's_order": {"agree": 2, "disagree": 0, "too_close_to_tell": 1}, "mean_difference": -3.33, "mean_absolute_difference_as_percent_of_the_mean_size": 8.9, "mean_absolute_difference_in_changes_between_members_as_percent_of_their_mean_size": 21.5}, "LDA against r²SCAN+rVV10": {"on_each_member's_sign": {"agree": 3, "disagree": 0}, "on_each_pair's_order": {"agree": 2, "disagree": 0, "too_close_to_tell": 1}, "mean_difference": -5.73, "mean_absolute_difference_as_percent_of_the_mean_size": 13.4, "mean_absolute_difference_in_changes_between_members_as_percent_of_their_mean_size": 24.7}, "HSE06 against r²SCAN+rVV10": {"on_each_member's_sign": {"agree": 3, "disagree": 0}, "on_each_pair's_order": {"agree": 2, "disagree": 0, "too_close_to_tell": 1}, "mean_difference": -5.57, "mean_absolute_difference_as_percent_of_the_mean_size": 13.1, "mean_absolute_difference_in_changes_between_members_as_percent_of_their_mean_size": 15.1}}}, {"quantity": "the polarisation that reverses by the tetragonal structure, in μC/cm²", "methods_and_checks": ["DFT, from structures that the learned potential PET-MAD proposed. Each semilocal functional has its own relaxations, and any other method is a single point on those of r²SCAN+rVV10. The nearest checks against measurements follow, for r²SCAN+rVV10. The polarisation by the tetragonal route, against spontaneous ones inferred from Y-doped HfO2 films: 12% off on 3 values (mark 20%). This met our marks. That polarisation, against √3 times the remanent one of (111) HfO2 films with Ce, Y or Zr: 2.1 times as large on 5 values (mark 20%); the changes are 46% off; 2 of 2 go the right way. This missed our marks. A remanent value counts only the part of a film that is polar and switches."], "members": [{"member": "Al", "r²SCAN+rVV10": 45.7, "r²SCAN": 43.2, "PBEsol": 46.4, "LDA": 49.2}, {"member": "Y", "r²SCAN+rVV10": 49.3, "r²SCAN": 47.4, "PBEsol": 49.6, "LDA": 51.9}, {"member": "La", "r²SCAN+rVV10": 48.3, "r²SCAN": 46.4, "PBEsol": 48.6, "LDA": 51.0}], "agreement": {"margin": 0.3, "all methods": {"on_each_member's_sign": {"agree": 3, "disagree": 0}, "on_each_pair's_order": {"agree": 3, "disagree": 0}}, "r²SCAN against r²SCAN+rVV10": {"on_each_member's_sign": {"agree": 3, "disagree": 0}, "on_each_pair's_order": {"agree": 3, "disagree": 0}, "mean_difference": -2.1, "mean_absolute_difference_as_percent_of_the_mean_size": 4.4, "mean_absolute_difference_in_changes_between_members_as_percent_of_their_mean_size": 16.7}, "PBEsol against r²SCAN+rVV10": {"on_each_member's_sign": {"agree": 3, "disagree": 0}, "on_each_pair's_order": {"agree": 3, "disagree": 0}, "mean_difference": 0.433, "mean_absolute_difference_as_percent_of_the_mean_size": 0.9, "mean_absolute_difference_in_changes_between_members_as_percent_of_their_mean_size": 11.1}, "LDA against r²SCAN+rVV10": {"on_each_member's_sign": {"agree": 3, "disagree": 0}, "on_each_pair's_order": {"agree": 3, "disagree": 0}, "mean_difference": 2.93, "mean_absolute_difference_as_percent_of_the_mean_size": 6.1, "mean_absolute_difference_in_changes_between_members_as_percent_of_their_mean_size": 25.0}}}, {"quantity": "the polarisation that reverses across the cation planes, in μC/cm²", "methods_and_checks": ["DFT, from structures that the learned potential PET-MAD proposed. Each semilocal functional has its own relaxations, and any other method is a single point on those of r²SCAN+rVV10. The nearest checks against measurements follow, for r²SCAN+rVV10. The polarisation by the tetragonal route, against spontaneous ones inferred from Y-doped HfO2 films: 12% off on 3 values (mark 20%). This met our marks. That polarisation, against √3 times the remanent one of (111) HfO2 films with Ce, Y or Zr: 2.1 times as large on 5 values (mark 20%); the changes are 46% off; 2 of 2 go the right way. This missed our marks. A remanent value counts only the part of a film that is polar and switches."], "members": [{"member": "Al", "r²SCAN+rVV10": 74.4, "r²SCAN": 76.1, "PBEsol": 73.8, "LDA": 73.0}, {"member": "Y", "r²SCAN+rVV10": 67.0, "r²SCAN": 68.4, "PBEsol": 66.9, "LDA": 66.5}, {"member": "La", "r²SCAN+rVV10": 66.9, "r²SCAN": 68.3, "PBEsol": 66.8, "LDA": 66.2}], "agreement": {"margin": 0.3, "all methods": {"on_each_member's_sign": {"agree": 3, "disagree": 0}, "on_each_pair's_order": {"agree": 2, "disagree": 0, "too_close_to_tell": 1}}, "r²SCAN against r²SCAN+rVV10": {"on_each_member's_sign": {"agree": 3, "disagree": 0}, "on_each_pair's_order": {"agree": 2, "disagree": 0, "too_close_to_tell": 1}, "mean_difference": 1.5, "mean_absolute_difference_as_percent_of_the_mean_size": 2.2, "mean_absolute_difference_in_changes_between_members_as_percent_of_their_mean_size": 4.0}, "PBEsol against r²SCAN+rVV10": {"on_each_member's_sign": {"agree": 3, "disagree": 0}, "on_each_pair's_order": {"agree": 2, "disagree": 0, "too_close_to_tell": 1}, "mean_difference": -0.267, "mean_absolute_difference_as_percent_of_the_mean_size": 0.4, "mean_absolute_difference_in_changes_between_members_as_percent_of_their_mean_size": 6.7}, "LDA against r²SCAN+rVV10": {"on_each_member's_sign": {"agree": 3, "disagree": 0}, "on_each_pair's_order": {"agree": 2, "disagree": 0, "too_close_to_tell": 1}, "mean_difference": -0.867, "mean_absolute_difference_as_percent_of_the_mean_size": 1.2, "mean_absolute_difference_in_changes_between_members_as_percent_of_their_mean_size": 12.0}}}]}